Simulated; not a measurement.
{"defect": "a vacancy of P", "passivant": "H", "place": "2.3 Å into the InP from interface 1, the (001) interface of In₀.₅Ga₀.₅As under InP", "stack": "In₀.₅Ga₀.₅As on InP(001)", "series": ["the passivants of one P vacancy (at P114, a vacancy of P) in a stack of In₀.₅Ga₀.₅As on InP(001), by the passivant"], "model": "The clean cell has 192 atoms and is 11.8 × 11.8 Å in the plane. It repeats 19 Å of In₀.₅Ga₀.₅As and 16 Å of InP, with no vacuum. The cell is a coherent (001) superlattice of 19 Å of In₀.₅Ga₀.₅As and 16 Å of InP, with InP's r²SCAN lattice constant in the plane (a = 5.907 Å). The In₀.₅Ga₀.₅As is stretched by 0.3%. An alloy is ordered, so that each site's four neighbours have their sublattice's mean composition, and its band edges differ somewhat from a random one's. Both interfaces have In–As bonds. It was built from the ideal lattices, and r²SCAN relaxed its atoms and its period.", "method": "Plane-wave PAW DFT in our DFT code, with waves that fade out about a cutoff of 510 eV and end at 561, the one k-point (¼, ¼, ¼) and 0.01 eV of Gaussian smearing. The meta-GGA r²SCAN and the screened hybrid HSE06 each relaxed all the atoms, at a fixed lattice. The learned potential PET-MAD, which knows no charge, relaxed 70 starts of the bare defect and 48 with the passivant, and proposed their forms. Rough neutral single points, and then the relaxed states' orbitals, suggested which charges could be stable with the Fermi level between about -0.5 and 1.2 eV on HSE06's scale below. No charge past ±4 was tried, nor past ±2 in a cell that differs from the clean one only by an O atom or an added H. r²SCAN relaxed the likeliest forms, and any that were built by rule, with the charge +3, +2, +1, 0, −1, −2, −3 or −4 when bare and +2, +1, 0, −1, −2, −3 or −4 with the passivant. In each charge that the bare defect or the passivated one held, it also relaxed any new form among the lowest two that another learned potential found from those forms and 32 or more distortions. For the bare and the passivated defect that search had two rounds, whose starts and forms are counted together, repeats included. The second had more and other distortions, and handed up to twice as many forms to r²SCAN. Since the first binding energies suggested that the two cells had settled differently, each was then also started from the other's stable states, with the passivant taken out or put in as ions. HSE06 relaxed the lowest of them, and further starts. Each charge's lowest state was then solved again with a free spin and a search for lower electronic states. A charge counts only if it stays at the defect, and its periodic images are removed by this study's own solution of Komsa and Pasquarello's model for layered dielectrics. The single points are only of the charges that HSE06 holds. So small a cell can't show a shallow level. A layer's band edges are calculated apart, in the same functional on a k-mesh, and lined up by the potential at its inner atoms. They are the bulk material's, and lack a thin layer's confinement, though a monolayer's are those of the lone sheet. A crystal's have r²SCAN's shift from spin–orbit coupling, which nothing else has, and a glass's lie in the tails of its bands. No energy has vibrations or temperature.", "known_errors": "Against 10 measured activation energies of H₂'s reaction with dangling bonds and of the H's loss, with zero-point terms, HSE06 was 0.35 eV off on average (16% of their size). That missed our marks, but beat predicting no change between like cases. The others' mean misses were: HISS 0.36 eV (17%), r²SCAN 0.39 eV (18%). At the Si and Ge of a channel, its barriers counted from H₂ in the gas were on average 0.33 eV too low (21%), and its energies to free an H atom 0.48 eV too high (18%). Some of the measured barriers count from H₂ dissolved in the oxide, which could move that first error by 0.1 eV (6%) either way. Those are all in Si, SiGe, SiC or SiO₂, and no other material's, passivant's or step's energy was checked. r²SCAN's anharmonic X–H stretches were on average 2.6% from 12 measured ones, some of them on free surfaces. That failed our check, as it did no better between like cases than predicting no change. Against 10 measured levels of dangling bonds at Si and SiC under SiO₂, HSE06 was 0.58 eV off on average (28% of the gap). That failed our check, as it did no better between like cases than predicting no change. On Si its +1/0 levels were on average 0.31 eV too low (28%), and its 0/−1 levels 0.13 eV too high (12%). On SiC those of a C adatom over a second-layer C, which may not be the measured centre, were 2.01 eV too high (62%). Against 46 measured levels of main-group defects in bulk crystals, placed in the middle of such stacks' channels, HSE06 gave a value for 43, and was 0.13 eV off on average (7% of the gap). That missed our marks, but beat predicting no change between like cases. Against 24 measured levels of transition metals placed likewise, HSE06 was 0.18 eV off on average (13% of the gap). That passed our check. Against 7 measured valence offsets of heterojunctions, HSE06 was 0.12 eV off on average (23% of their size). That missed our marks, but beat predicting no change between like cases. HSE06's isotropic hyperfine couplings were a median of 22% from 9 measured ones. That missed our marks, but beat predicting no change between like cases. This stack's HSE06 barrier for holes from In₀.₅Ga₀.₅As into InP, as a mean over its interfaces, is 0.11 eV (33%) over the median of 3 laboratories' measurements. A 4×4 k-mesh moved r²SCAN's formation energies of seven defects by up to 0.03 eV (about 1%) in a stack on Si that is 12 Å wide, and a Si vacancy's by 0.18 eV (about 5%) in one of 11 Å. The search for forms had one round unless the method says two, and it can miss a lower one, above all in a glass. After one round, a harder search put some charge over 0.1 eV lower in r²SCAN in 18 of 70 random defects, by 0.55 eV on average (19% of those formation energies) and up to 1.3. After two, a third round did so in 8 of 50 others, by 0.47 eV on average (23% of those formation energies) and up to 1.0. A state with fewer than two unpaired electrons had our DFT code's light search for lower electronic states, and its standard one lowered none of 180 such states. In 139 defects, VASP's r²SCAN levels on the same structures differed by 0.02 eV on average (0.8% of the first layer's HSE06 gap). In 73 cases drawn at random, a wider search from another seed found a passivated form over 0.1 eV lower in r²SCAN for 21, by up to 3.44 eV (74% of its binding energy). In 69 cases, VASP's r²SCAN binding energy on the same structures differed by 0.03 eV on average (0.5%).", "notes": ["The lone interstitial: In HSE06's charge +1 it brings the new bond P148–H193.", "At a level outside the gap of In₀.₅Ga₀.₅As, one of the two charges would in time give its carrier to those bands. It stays at the defect here, since this thin cell's gap is wider or its own atoms hold it.", "Bare: In a separate study of the same states, a cell of twice the area moved HSE06's level 0/−1 by -0.12 eV (23% of the gap). So the levels aren't converged to better than that."], "conventions": "Edges, levels and orbitals count from each functional's own valence edge of In₀.₅Ga₀.₅As, where that layer comes nearest to the bare defect, though a lone interstitial inside that layer counts from the edge at its own place. A built-in field makes that edge vary with depth, which moves any energy that changes the charge. A binding energy is what it takes to remove the passivant, and a reaction energy is negative where passivation gives energy off. An energy at an edge or at mid-gap has the Fermi level there in In₀.₅Ga₀.₅As, and each defect in its lowest held charge. Atoms keep their numbers in the clean stack, added ones follow those, and z runs across the layers. Each near atom is at its periodic image nearest the defect, so a bond may cross the cell's edge. An IAO charge is an atom's charge in our DFT code's intrinsic atomic orbitals.", "band_edges_eV": {"HSE06": {"In₀.₅Ga₀.₅As": {"valence": 0.0, "conduction": 0.51}, "InP": {"valence": -0.46, "conduction": 0.86}}, "HISS": {"In₀.₅Ga₀.₅As": {"valence": 0.0, "conduction": 0.83}, "InP": {"valence": -0.5, "conduction": 1.2}}, "TASK": {"In₀.₅Ga₀.₅As": {"valence": 0.0, "conduction": 0.82}, "InP": {"valence": -0.47, "conduction": 1.32}}, "r²SCAN": {"In₀.₅Ga₀.₅As": {"valence": 0.0, "conduction": 0.19}, "InP": {"valence": -0.42, "conduction": 0.58}}, "G₀W₀ from HSE06, in the bulk crystal, on HSE06's scale, with no like correction to the defect's levels": {"known_error": "G₀W₀'s edges aren't shown to be better than the hybrids'. It has no vertex terms or vibrations, its gap of Si is 1.41 eV, or 26% over the 1.12 measured at room temperature, and a start from r²SCAN made seven crystals' gaps 6 to 15% narrower.", "In₀.₅Ga₀.₅As": {"valence": -0.54, "conduction": 0.13}, "InP": {"valence": -1.03, "conduction": 0.44}}}, "binding_energy_eV": {"against a free H atom": {"with both in charge +2": {"HSE06": 2.84, "HISS": 2.86, "r²SCAN": 2.92}, "with both in charge +1": {"HSE06": 1.84, "HISS": 1.94, "r²SCAN": 1.96}, "with both in charge 0": {"HSE06": 2.49, "HISS": 2.56, "r²SCAN": 2.57}, "with both in charge −1": {"HSE06": 2.0, "HISS": 2.12, "r²SCAN": 2.1}, "at the valence edge": {"HSE06": 2.36, "HISS": 2.61, "r²SCAN": 2.22}, "at mid-gap": {"HSE06": 2.11, "HISS": 2.2, "r²SCAN": 2.27}, "at the conduction edge": {"HSE06": 2.34, "HISS": 2.49, "r²SCAN": 2.36}}, "against interstitial H, as found at one place 7.0 Å into the InP": {"at the valence edge, where HSE06 gives that the charge +1": {"HSE06": 0.68, "r²SCAN": 0.67}, "at mid-gap, where HSE06 gives that the charge +1": {"HSE06": 0.68, "r²SCAN": 0.82}, "at the conduction edge, where HSE06 gives that the charge +1": {"HSE06": 1.17, "r²SCAN": 1.0}}}, "reaction_energy_at_mid-gap_eV": {"exchanging atoms with H₂ molecules": {"HSE06": 0.16, "HISS": 0.06, "r²SCAN": 0.07}}, "effect on the gap of In₀.₅Ga₀.₅As": {"bare, it has the charge +1 across the gap, as a fixed charge or an ionised donor; with the passivant, it has a deep level in the gap": ["HSE06", "r²SCAN"], "bare, it has a deep level in the gap; with the passivant, it has a deep level in the gap": ["HISS", "TASK"]}, "lowest_held_charges_as_the_Fermi_level_rises_through_that_gap": {"bare": {"HSE06": ["+1"], "HISS": ["+1", "−1"], "TASK": ["+1", "−1"], "r²SCAN": ["+1"]}, "passivated": {"HSE06": ["+2", "0"], "HISS": ["+2", "0"], "TASK": ["+2", "0"], "r²SCAN": ["+2", "0"]}}, "charge_transition_levels_eV": {"bare": {"+3/+2, which are never the lowest together in HSE06": {"HSE06": -0.01, "HISS": 0.14, "TASK": -0.23}, "+3/+1": {"HSE06": -0.24, "HISS": -0.05, "TASK": -0.5, "r²SCAN": -0.49}, "+2/+1, which are never the lowest together in HSE06": {"HSE06": -0.48, "HISS": -0.24, "r²SCAN": -0.7}, "+1/0, which are never the lowest together in HSE06": {"HSE06": 0.67, "HISS": 0.89, "TASK": 0.54, "r²SCAN": 0.39}, "+1/−1": {"HSE06": 0.59, "HISS": 0.82, "TASK": 0.46, "r²SCAN": 0.34}}, "passivated": {"+2/+1, which are never the lowest together in HSE06": {"HSE06": 0.52, "HISS": 0.68, "TASK": 0.35, "r²SCAN": 0.25}, "+2/0": {"HSE06": 0.27, "HISS": 0.47, "TASK": 0.12, "r²SCAN": 0.02}, "+1/0, which are never the lowest together in HSE06": {"HSE06": 0.02, "HISS": 0.27, "TASK": -0.12, "r²SCAN": -0.21}, "0/−1, which are never the lowest together in HSE06": {"HSE06": 1.0, "HISS": 1.2, "TASK": 0.95, "r²SCAN": 0.75}, "0/−2": {"HSE06": 0.97, "HISS": 1.18, "TASK": 0.96, "r²SCAN": 0.73}, "−1/−2, which are never the lowest together in HSE06": {"HSE06": 0.94, "HISS": 1.17, "TASK": 0.98, "r²SCAN": 0.71}}}, "agreement_of_the_functionals": {"spread_of_the_binding_energy_at_mid-gap": "0.16 eV, or 8% of HSE06's binding energy", "all_give_the_reaction_with_the_elements_one_sign": true}, "bare_at_mid-gap_in_HSE06": [{"charge": "+1", "net_spin_moment_mu_B": 0, "atoms": [{"atom": "In106", "bonds_angstrom": {"P119": 2.603, "As104": 2.682, "As97": 2.732, "In122": 3.226}, "bond_angles_degrees": [92.9, 100.2, 100.4, 101.8, 102.6, 151.0], "iao_charge": 0.12, "iao_charge_in_the_clean_stack": 0.28}, {"atom": "In122", "bonds_angstrom": {"P136": 2.578, "P120": 2.587, "P130": 2.645, "In106": 3.226}, "bond_angles_degrees": [98.6, 98.8, 100.0, 101.0, 106.1, 147.8], "iao_charge": 0.17, "iao_charge_in_the_clean_stack": 0.31}, {"atom": "In110", "bonds_angstrom": {"P118": 2.503, "As102": 2.566, "As98": 2.567}, "bond_angles_degrees": [116.3, 117.6, 118.6], "iao_charge": 0.38, "iao_charge_in_the_clean_stack": 0.29}, {"atom": "In126", "bonds_angstrom": {"P129": 2.495, "P134": 2.503, "P117": 2.506}, "bond_angles_degrees": [115.1, 116.3, 117.0], "iao_charge": 0.38, "iao_charge_in_the_clean_stack": 0.32}], "distances_across_the_defect_angstrom": {"In106–In122": 3.23, "In106–In126": 4.14, "In122–In126": 4.25, "In106–In110": 4.3, "In122–In110": 4.4, "In110–In126": 4.94}, "new_bonds_angstrom": {"In106–In122": 3.23}, "largest_move_of_a_host_atom_angstrom": {"within 5 Å": 0.52, "beyond": 0.16}, "localised_orbitals": [{"eV": 1.08, "spin": "both", "filling": 0.0, "share_on_the_near_atoms": 0.58, "largest_shares": {"In110": 0.14, "In106": 0.11, "In122": 0.06, "In126": 0.06}}, {"eV": 1.31, "spin": "both", "filling": 0.0, "share_on_the_near_atoms": 0.57, "largest_shares": {"In110": 0.14, "In122": 0.1, "In106": 0.09, "P136": 0.04}}, {"eV": 1.37, "spin": "both", "filling": 0.0, "share_on_the_near_atoms": 0.7, "largest_shares": {"In126": 0.27, "In122": 0.08, "In106": 0.07, "P117": 0.06}}], "included_correction_for_periodic_images_eV": 0.04}], "passivated_in_HSE06": [{"charge": "+2", "net_spin_moment_mu_B": 0, "atoms": [{"atom": "H193", "bonds_angstrom": {"In106": 2.039, "In122": 2.087}, "bond_angles_degrees": [143.6], "iao_charge": -0.18}], "new_bonds_angstrom": {"In106–H193": 2.04, "In122–H193": 2.09}, "largest_move_of_a_host_atom_angstrom": {"within 5 Å": 0.61, "beyond": 0.1}, "localised_orbitals": [{"eV": 0.89, "spin": "both", "filling": 0.0, "share_on_the_near_atoms": 0.6, "largest_shares": {"H193": 0.11, "In106": 0.11, "In122": 0.1, "In110": 0.06}}], "included_correction_for_periodic_images_eV": 0.15, "near_atoms_angstrom": {"H193": [-1.02, -1.36, 0.11], "In122": [-1.67, 0.02, 1.53], "In110": [1.74, 0.46, -1.75], "P130": [-0.08, 1.46, 2.94], "P118": [2.94, 1.6, 0.12], "P120": [-3.03, 1.56, 0.06], "In106": [-1.65, -2.74, -1.26], "As98": [-0.06, 1.76, -3.03], "In125": [1.38, 3.05, 1.57], "In105": [-1.56, 3.1, -1.34], "In126": [1.72, -3.18, 1.89], "As102": [2.86, -1.49, -2.97], "P134": [2.92, -1.36, 3.08], "As104": [-3.1, -1.41, -2.96], "P136": [-3.04, -1.43, 3.07], "P113": [-0.07, 4.56, 0.11], "In90": [-1.56, 0.12, -4.43]}}, {"charge": "+1", "net_spin_moment_mu_B": 1, "atoms": [{"atom": "H193", "bonds_angstrom": {"In106": 1.953, "In122": 2.082}, "bond_angles_degrees": [151.1], "iao_charge": -0.16}, {"atom": "In110", "bonds_angstrom": {"P118": 2.559, "As102": 2.643, "As98": 2.651}, "bond_angles_degrees": [103.9, 107.8, 110.8], "iao_charge": 0.14, "iao_charge_in_the_clean_stack": 0.29}], "new_bonds_angstrom": {"In106–H193": 1.95, "In122–H193": 2.08}, "largest_move_of_a_host_atom_angstrom": {"within 5 Å": 0.45, "beyond": 0.11}, "hirshfeld_spins": {"In110": 0.39, "P118": 0.07, "As102": 0.06}, "hyperfine_couplings_MHz": [{"atom": "In110", "isotope": "In-115", "isotropic": 2734.2, "principal_values": [2620.8, 2626.6, 2955.3]}, {"atom": "In106", "isotope": "In-115", "isotropic": 296.4, "principal_values": [286.0, 287.9, 315.3]}, {"atom": "P118", "isotope": "P-31", "isotropic": 148.9, "principal_values": [124.4, 128.0, 194.1]}, {"atom": "As102", "isotope": "As-75", "isotropic": 89.2, "principal_values": [67.5, 70.5, 129.5]}], "localised_orbitals": [{"eV": -0.03, "spin": "up", "filling": 1.0, "share_on_the_near_atoms": 0.53, "largest_shares": {"In110": 0.29, "H193": 0.08, "P118": 0.07, "As102": 0.07}}, {"eV": 0.82, "spin": "down", "filling": 0.0, "share_on_the_near_atoms": 0.56, "largest_shares": {"In110": 0.2, "H193": 0.09, "In126": 0.07, "P118": 0.05}}, {"eV": 1.14, "spin": "up", "filling": 0.0, "share_on_the_near_atoms": 0.63, "largest_shares": {"In122": 0.14, "H193": 0.11, "In106": 0.09, "P130": 0.05}}], "included_correction_for_periodic_images_eV": 0.04}, {"charge": "0", "net_spin_moment_mu_B": 0, "atoms": [{"atom": "H193", "bonds_angstrom": {"In110": 1.911, "In122": 2.126}, "bond_angles_degrees": [162.3], "iao_charge": -0.17}], "new_bonds_angstrom": {"In106–In126": 3.11, "In110–H193": 1.91, "In122–H193": 2.13}, "largest_move_of_a_host_atom_angstrom": {"within 5 Å": 0.57, "beyond": 0.17}, "localised_orbitals": [{"eV": 1.3, "spin": "both", "filling": 0.0, "share_on_the_near_atoms": 0.61, "largest_shares": {"In122": 0.16, "H193": 0.1, "In110": 0.09, "P136": 0.05}}], "included_correction_for_periodic_images_eV": 0.0}, {"charge": "−1", "net_spin_moment_mu_B": 1, "atoms": [{"atom": "H193", "bonds_angstrom": {"In126": 1.831}, "iao_charge": -0.15}, {"atom": "In110", "bonds_angstrom": {"P118": 2.583, "As102": 2.669, "As98": 2.705}, "bond_angles_degrees": [101.0, 104.7, 106.8], "iao_charge": 0.18, "iao_charge_in_the_clean_stack": 0.29}], "new_bonds_angstrom": {"In106–In122": 3.03, "In126–H193": 1.83}, "largest_move_of_a_host_atom_angstrom": {"within 5 Å": 0.58, "beyond": 0.22}, "hirshfeld_spins": {"In110": 0.28, "In126": 0.09, "As98": 0.08, "In106": 0.05}, "hyperfine_couplings_MHz": [{"atom": "In110", "isotope": "In-115", "isotropic": 3721.8, "principal_values": [3648.2, 3657.5, 3859.6]}, {"atom": "In126", "isotope": "In-115", "isotropic": 770.7, "principal_values": [734.5, 735.3, 842.2]}, {"atom": "As98", "isotope": "As-75", "isotropic": 262.5, "principal_values": [240.4, 245.9, 301.2]}, {"atom": "In106", "isotope": "In-115", "isotropic": 277.3, "principal_values": [267.4, 275.0, 289.5]}], "localised_orbitals": [{"eV": 0.7, "spin": "up", "filling": 1.0, "share_on_the_near_atoms": 0.58, "largest_shares": {"In110": 0.22, "H193": 0.09, "As98": 0.08, "In126": 0.05}}], "included_correction_for_periodic_images_eV": 0.01}, {"charge": "−2", "net_spin_moment_mu_B": 0, "atoms": [{"atom": "H193", "bonds_angstrom": {"In126": 1.74}, "iao_charge": -0.15}], "new_bonds_angstrom": {"In106–In122": 2.97, "In110–In122": 3.0, "In126–H193": 1.74}, "largest_move_of_a_host_atom_angstrom": {"within 5 Å": 0.87, "beyond": 0.22}, "localised_orbitals": [{"eV": 0.67, "spin": "both", "filling": 1.0, "share_on_the_near_atoms": 0.56, "largest_shares": {"In110": 0.15, "In106": 0.13, "In122": 0.08, "P118": 0.05}}], "included_correction_for_periodic_images_eV": 0.08}], "hydrogen's_vibrations_in_r²SCAN": {"charge": "+2", "harmonic_modes_of_its_H_with_all_other_atoms_held_per_cm": [577, 650, 805], "their_zero_point_energy_eV": {"H": 0.126, "D": 0.089}}, "higher_forms_with_the_passivant": {"charge +2": {"r²SCAN": [{"eV_higher": 0.04, "net_spin_moment_mu_B": 0, "new_bonds_angstrom": {"In122–H193": 1.82}}]}, "charge +1": {"r²SCAN": [{"eV_higher": 0.04, "net_spin_moment_mu_B": 1, "new_bonds_angstrom": {"In106–H193": 2.01, "In126–H193": 2.02}}, {"eV_higher": 0.07, "net_spin_moment_mu_B": 1, "new_bonds_angstrom": {"In122–H193": 2.05, "In126–H193": 2.0}}]}, "charge 0": {"r²SCAN": [{"eV_higher": 0.16, "net_spin_moment_mu_B": 0, "new_bonds_angstrom": {"In106–In110": 3.1, "In122–H193": 2.02, "In126–H193": 1.98}}]}, "charge −1": {"HSE06": [{"eV_higher": 0.06, "net_spin_moment_mu_B": 1, "new_bonds_angstrom": {"In106–In122": 3.09, "In110–H193": 1.78}}], "r²SCAN": [{"eV_higher": 0.04, "net_spin_moment_mu_B": 1, "new_bonds_angstrom": {"In106–H193": 2.13, "In110–In122": 3.06, "In126–H193": 1.83}}, {"eV_higher": 0.08, "net_spin_moment_mu_B": 1, "new_bonds_angstrom": {"In106–In122": 3.07, "In126–H193": 1.78}}]}, "charge −2": {"HSE06": [{"eV_higher": 0.19, "net_spin_moment_mu_B": 0, "new_bonds_angstrom": {"In106–H193": 1.75, "In110–In122": 2.98, "In122–In126": 2.97}, "broken_bonds_angstrom": {"P120–In122": 2.91}}], "r²SCAN": [{"eV_higher": 0.16, "net_spin_moment_mu_B": 0, "new_bonds_angstrom": {"In106–H193": 1.8, "In110–In122": 3.1, "In110–H193": 2.14, "In122–In126": 3.09}}]}}, "charges_tried_and_not_held_with_the_passivant": {"r²SCAN": {"−3": "an electron lay in the stack's own empty states, wholly or in part", "−4": "an electron lay in the stack's own empty states, wholly or in part"}}, "run_times": ["r²SCAN relaxation in our DFT code, 29 runs (191 to 192 atoms): 85 to 1,109 s each on 16 vCPUs (AMD EPYC, AMD EPYC 9755, Intel Xeon, Intel Xeon 6975P-C).", "search of the defect's forms with the learned potential PET-MAD, 6 runs (191 to 193 atoms): 102 to 294 s each on 16 vCPUs (AMD EPYC, Intel Xeon).", "r²SCAN single point with a search for lower states in our DFT code, 8 runs (191 to 192 atoms): 127 to 348 s each on 32 vCPUs (AMD EPYC, Intel Xeon).", "r²SCAN rough single points on the proposed forms in our DFT code, 20 runs (191 to 193 atoms): 70 to 654 s each on 16 vCPUs (AMD EPYC, AMD EPYC 9755, Intel Xeon, Intel Xeon 6975P-C).", "r²SCAN relaxation in our DFT code, 25 runs (191 atoms): 145 to 931 s each on 32 vCPUs (AMD EPYC, AMD EPYC 9755, Intel Xeon).", "relaxations with a learned potential, and not DFT, 30 runs (191 to 193 atoms): 2 to 15 s each on one shared H100.", "HSE06 relaxation in our DFT code, 14 runs (191 to 192 atoms): 229 to 1,193 s each on 32 vCPUs (AMD EPYC, Intel Xeon).", "HSE06 single point with a search for lower states in our DFT code (192 atoms): 58 s on one H200.", "HSE06 single point with a search for lower states in our DFT code, 13 runs (191 to 193 atoms): 59 to 73 s each on one H100.", "r²SCAN relaxation in our DFT code, 66 runs (191 to 193 atoms): 13 to 50 s each on one H100.", "r²SCAN single point with a search for lower states in our DFT code, 8 runs (192 to 193 atoms): 16 to 27 s each on one H100.", "HSE06 relaxation in our DFT code, 17 runs (192 to 193 atoms): 21 to 104 s each on one H100.", "HISS single point with a search for lower states in our DFT code, 11 runs (191 to 192 atoms): 76 to 106 s each on one H100.", "TASK single point with a search for lower states in our DFT code, 10 runs (191 to 192 atoms): 18 to 38 s each on one H100.", "TASK single point with a search for lower states in our DFT code (192 atoms): 143 s on 32 vCPUs (AMD EPYC).", "r²SCAN displacements of hydrogen in our DFT code (192 atoms): 602 s on 16 vCPUs (AMD EPYC 9755)."]}